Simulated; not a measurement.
{"formula": "Sc3AlSi2", "space_group": "Immm", "property": "optical response and colour of a metal", "method": {"name": "r²SCAN", "program": "dft", "known_error": "In our tests on 21 metals, its reflectance near 633 nm missed the measured one by 4 percentage points in the median, but by 19 to 28 in copper, TiN and AuAl₂, and in an earlier test by 38 in VN."}, "notes": ["The spectrum is that of independent particles, without local fields or spin–orbit coupling. The free electrons' damping isn't calculated, but taken as 0.1 eV. The transitions between bands are smeared by 0.1 eV, and their lifetimes, which would smooth peaks and dips, are left out.", "A reflectance is a flat surface's at normal incidence, and the colour is that of its mirror reflection in daylight. They and ε are means over polarisations. The film is free-standing and has that mean ε, and the sunlight is AM1.5G. The sphere is far smaller than the wavelength, and a value for a range is a mean over photon energy. The dip is the lowest clear local minimum from 390 to 750 nm, and its place is only rough.", "The lowest plasmon is taken as the first energy at which ε₁ rises through zero with an ε₂ under 2, or under 5 if that zero is sharp. The strongest peak of energy loss can lie far higher. Over 8 eV ε₁ often grazes zero, so the plasmon can be many eV wide, and another zero could have counted. Its energy hasn't been tested against measurement."], "values": {"unscreened_plasma_energy_of_free_electrons_eV": 3.26, "least_unscreened_plasma_energy_over_polarisations_eV": 2.15, "polarisation_of_plasmon_and_onset": "along a", "lowest_plasmon_eV": 15.69, "interband_onset_eV": null, "reflectance_percent": {"450 nm": 45, "550 nm": 43, "633 nm": 48, "650 nm": 48}, "permittivity_at_633_nm": {"ε1": 2.5, "ε2": 16}, "dip_in_reflectance": {"wavelength_nm": 510, "reflectance_percent": 41}, "interband_ε2": {"0.5 eV": 25, "0.75 eV": 25, "1 eV": 24, "1.25 eV": 19, "1.5 eV": 25, "2 eV": 15, "3 eV": 14, "5 eV": 11}, "colour_CIELAB": {"L*": 72, "a*": 5, "b*": 0, "C*": 5}, "sunlight_absorbed_by_an_opaque_piece_percent": 50, "daylight_through_a_10_nm_film_percent": 32, "width_of_hyperbolic_range_eV": 0.0, "absorption_of_a_small_sphere_in_water_um2_per_um3": {"400 to 700 nm": 15, "700 to 1350 nm": 5.6}, "mean_interband_ε2_from_800_to_2500_nm": 23}, "structure": {"cell": {"a": 3.869, "b": 4.073, "c": 14.287}, "sites": [["Sc", "2a", 0, 0, 0], ["Sc", "4j", 0.5, 0, 0.1743], ["Al", "2c", 0.5, 0.5, 0], ["Si", "4j", 0.5, 0, 0.3674]], "relaxed_in": "r²SCAN", "starting_structure": "a calculated one from the Alexandria database"}, "ground_state": {"method": "r²SCAN", "program": "dft", "energy_above_hull_meV_per_atom": 40, "magnetic_order": "none"}, "notes_on_the_results": {"notes": ["The free electrons' plasma energy is 3.26 eV (4.3 along a, 3.0 along b and 2.1 along c). The plasmon is given for light polarised along a, where the crystal conducts best. That polarisation's ε₁ first rises through zero at 0.88 eV, but with an ε₂ of 20 that is too damped to count as a plasmon. The lowest zero that is sharp, or has little loss, is the plasmon at 15.69 eV.", "Up to 8 eV, the mean ε₂ of the transitions between bands has local peaks of 26 at 1.6 eV and 15 at 2.8 eV. For light polarised along a, the ε₂ of the transitions between bands is already over 1 at 0.3 eV, the lowest energy that is looked at, so no onset is given. A clear window, in which it stays under 1 just above the plasmon, is looked for only where the plasmon lies under 5 eV.", "At 633 nm, by axis, ε is 2.4 + 12i along a, 8.0 + 17i along b and −2.8 + 18i along c. Depending on the polarisation, it reflects 42% along a, 45% along b and 55% along c, a contrast of 13 points.", "The absorption of a small sphere of it in water has no strong, clear peak between 0.5 and 5 eV, but rises to 47 μm² per μm³ by 5 eV. The sphere's plasmon needs ε₁ near −3.5 and a small ε₂.", "From 3.48 eV to 4.27 eV, ε₁ is negative for one polarisation and positive for another, and that is the widest of several such stretches. But to count as hyperbolic it has to be larger in size than ε₂ in both, and no such range is 0.05 eV wide. Within that stretch it comes nearest at 3.80 eV, where ε is 2.2 + 11i along a, 1.7 + 11i along b and −2.1 + 10i along c."]}, "run_times": {"this_property": ["r²SCAN single point with independent-particle optics (6 atoms, 512 k-points, 73 bands, k·p interpolation between the k-points): 58 s on 4 vCPUs (AMD EPYC)."]}}